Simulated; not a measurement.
{"step": "Ti(CH3CH(CH3)OH)(CH3CH(CH3)O)3N* → Ti(CH3CH(CH3)O)3N* + CH3CH(CH3)OH*", "face": "TiN(100)", "about": "Part of a network of reactions for the thermal atomic layer deposition of TiN on itself. The slab was cut from the crystal at rev-vdW-DF2's lattice (a = 4.230 Å), and is 6.4 Å thick, with its lowest 50% of atoms held and N and Ti outermost. In rev-vdW-DF2 it had the lowest surface energy of 6 endings with the film's own formula, of 6 low-index faces that aren't polar, each in its smallest cell. In rev-vdW-DF2's tests of this slab with Cl, CO and an adatom, a finer k-mesh than the energies' moved an energy of adsorption by up to 0.03 eV (1.4%), a wider cell (where the site was the same) by 0.010 eV (0.5%), and more held layers by 0.12 eV (6.2%), where the percentages are of those energies' mean size. Its low work function can bring the program's warning of density in the vacuum, but 7.5 Å more vacuum moved the energies of NH₃, NH₂ and Br by under 0.001 eV (0.1% of their binding). Vibrations are taken on a rigid slab, so by the reduced mass the stretch of a bond to one of its N, other than H's, can be a quarter or more too low.", "method": "Plane-wave PAW DFT in our DFT code. rev-vdW-DF2 made the structures and vibrations, from starts that learned potentials proposed, and r²SCAN+rVV10, optB88-vdW and RPBE are single points on those structures. optB88-vdW is close kin to rev-vdW-DF2, so their agreement shows little, and RPBE has no dispersion, so it binds large fragments too weakly. A star marks what is adsorbed. Each fragment is alone in its cell on a clean face, where a film that grows is crowded and rough. Energies are electronic, with no zero-point energy unless they say so. The slab is Ti60N60, with its lowest 60 atoms held, in a cell of 1.34 nm² by 27.5 Å, with a dipole correction. Its k-mesh is 2×2 shifted for structures and 2×2 shifted for energies, which are extrapolated from a Gaussian smearing of 0.2 eV. Each energy had a search for lower electronic states. rev-vdW-DF2's also tested for a magnet, and the other methods have spin only where it found one. Wavenumbers are with the slab held still, so by the reduced mass the stretch of a bond to one of its atoms is too low, by up to about half where that atom is much the lighter. Reactants and products are each at their lowest found, and apart, from runs that aren't among those timed here. Atoms count as bonded within 1.22 times the sum of their covalent radii plus 0.1 Å, and hollows of different stacking aren't told apart.", "search": "The learned potential PET-MAD began 18 scans and 40 guesses with the bonds half made, and refined the lowest, which it also tried at 24 other places. Another learned potential climbed from 32 copies of the lowest tops. DFT tried 3 of the lowest paths, and a lower one may exist. Moves between sites and conformers are taken to be faster than the step. One calculator jumped between all these structures, which is the likely cause of any warning on its trajectory's energy.", "known_errors": ["Against 15 barriers of small molecules on Ru, Rh, Ir and NiAl, derived from measurements (three are those of functionals that match molecular beams, one of them RPBE), the mean absolute error was 0.41 eV (46% of the mean size) in rev-vdW-DF2, 0.50 (55%) in r²SCAN+rVV10, 0.35 (39%) in optB88-vdW and 0.16 (18%) in RPBE. On average rev-vdW-DF2 put the 7 from the gas 0.56 eV (77%) too low, the 5 splittings on the surface 0.29 eV (31%) too low and the 3 recombinations 0.28 eV (22%) too high. In rev-vdW-DF2, 29 differences between them of over 0.2 eV (0.87 on average) were 58% off, and 86% had the right sign. So rev-vdW-DF2 missed our pass mark (0.2 eV and 25%, with differences under 50% off and 85% right in sign). RPBE met it. Trends between faces are barely tested. No measured case had a halogen, a precursor or a large ligand, or was on Mo or a silicide.", "In all 26 whole reactions that were checked against tabulated enthalpies (of metal halides, carbonyls and RuO₄), all four methods put the way from the gaseous precursor to the film too far uphill, by a mean 1.6 to 1.9 eV a molecule (47% to 57% of the mean size). Their spread doesn't show this error, and how it's shared among the steps is unknown.", "A random 162 steps were searched again on PET-MAD alone, about three times as hard and from another seed. In rev-vdW-DF2 its top was over 0.1 eV lower (about 14% of a typical barrier) in 24, and that much higher in 11. Only 10 of the lower ones were converged saddles that lead to the products, and those were at most 0.5 eV lower.", "As a test of the program alone, VASP made r²SCAN+rVV10 single points on the same structures for 1099 steps of smaller fragments without spin. Its barriers differed from our DFT code's by a mean 0.004 eV (0.6% of their mean size), and by at most 0.03."], "outcome": "The top is a saddle that was converged on DFT's forces, with a negative curvature along its mode. DFT relaxations from its two sides gave the structures before and after it. Those could stop at 0.05 eV/Å, so either may be a shelf and no true minimum.", "top_above_the_reactants_eV": {"rev-vdW-DF2": 0.49, "r²SCAN+rVV10": 0.56, "optB88-vdW": 0.49, "RPBE": 0.15, "range": "0.41 eV, 97% of their mean size (0.07 eV without RPBE)"}, "reaction_energy_eV": {"rev-vdW-DF2": 0.1, "r²SCAN+rVV10": 0.11, "optB88-vdW": 0.15, "RPBE": -0.15, "range": "0.30 eV, 235% of their mean size (0.05 eV without RPBE)", "signs": "differ, but only by RPBE's"}, "rates": {"about": "By transition-state theory, at kT/h over the highest in free energy of the top and the two sides, with no tunnelling, diffusion or count of equivalent paths. Where two fragments meet, a constant is per site, and is to be multiplied by both coverages. The adsorbate's atoms vibrate harmonically on a rigid slab, with imaginary modes and those under 50 cm⁻¹ raised to that, which understates the entropy of what is loosely bound.", "°C": [200, 300, 400], "forward": {"rev-vdW-DF2_zero_point_change_to_the_top_eV": -0.02, "rev-vdW-DF2_prefactor_over_the_top_at_300_°C_per_s": "1.7e+13", "log10_rate_constant_per_s": {"rev-vdW-DF2": [8.2, 9.1, 9.7], "r²SCAN+rVV10": [7.4, 8.5, 9.2], "optB88-vdW": [8.2, 9.1, 9.7], "RPBE": [11.7, 12.0, 12.3], "range": [4.3, 3.5, 3.1], "range_without_RPBE": [0.8, 0.6, 0.5]}}, "backward": {"rev-vdW-DF2_zero_point_change_to_the_top_eV": 0.02, "rev-vdW-DF2_prefactor_over_the_top_at_300_°C_per_s": "1.0e+12", "log10_rate_constant_per_s": {"rev-vdW-DF2": [7.6, 8.4, 8.9], "r²SCAN+rVV10": [7.0, 7.9, 8.5], "optB88-vdW": [8.2, 8.8, 9.3], "RPBE": [8.6, 9.2, 9.6], "range": [1.6, 1.3, 1.1], "range_without_RPBE": [1.2, 0.9, 0.8]}}}, "in_rev-vdW-DF2": {"apart": {"Ti(CH3CH(CH3)OH)(CH3CH(CH3)O)3N*": "Ti to 1 N and 3 Ti; O to 1 Ti (×3); N to 1 Ti", "Ti(CH3CH(CH3)O)3N*": "Ti to 1 N and 4 Ti; O to 1 Ti (×3); N to 1 Ti", "CH3CH(CH3)OH*": "O to 1 Ti"}, "along_the_path": {"before": {"eV_against_the_top_on_the_structures_mesh": -0.41, "parting_Ti1–O12_Å": 2.52, "bonded": "Ti to 1 N and 3 Ti; O to 1 Ti (×3); N to 1 Ti"}, "top": {"eV_against_the_top_on_the_structures_mesh": 0.0, "parting_Ti1–O12_Å": 3.68, "bonded": "Ti to 1 N and 3 Ti; O to 1 Ti (×2); N to 1 Ti"}, "after": {"eV_against_the_top_on_the_structures_mesh": -0.17, "parting_Ti1–O12_Å": 4.61, "bonded": "Ti to 1 N and 3 Ti; O to 1 Ti (×3); N to 1 Ti"}}, "at_the_top": {"bonds_to_the_slab_Å": {"Ti1–N(s)": [2.22], "Ti1–Ti(s)": [2.82, 3.17, 3.18], "O24–Ti(s)": [2.12], "O46–Ti(s)": [2.06], "N47–Ti(s)": [1.85]}, "own_bonds_Å": {"C2–C6": 1.52, "C6–C8": 1.52, "C6–O12": 1.46, "C14–C18": 1.52, "C18–C20": 1.52, "Ti1–O24": 2.08, "C18–O24": 1.45, "C25–C29": 1.53, "C29–C31": 1.53, "Ti1–O35": 1.87, "C29–O35": 1.41, "C36–C40": 1.53, "C40–C42": 1.53, "Ti1–O46": 2.04, "C40–O46": 1.43, "Ti1–N47": 1.75}, "bader_charge_e": -1.21, "bader_charges_e": {"Ti1": 1.97, "C2": 0.01, "C6": 0.47, "C8": 0.03, "O12": -1.12, "C14": 0.01, "C18": 0.49, "C20": 0.01, "O24": -1.17, "C25": 0.03, "C29": 0.56, "C31": 0.01, "O35": -1.13, "C36": 0.01, "C40": 0.52, "C42": 0.01, "O46": -1.17, "N47": -1.18}, "work_function_eV": {"clean": 3.18, "with_it": 3.13}, "d_band_centre_of_the_bonded_atoms_when_clean_eV": 0.79, "largest_move_of_a_slab_atom_Å": 0.38, "wavenumbers_cm-1": "55i 34 46 52 55 65 67 78 88 95 102 108 112 122 132 151 153 163 165 173 187 199 212 220 223 234 245 258 258 264 267 273 308 328 356 369 372 386 403 408 412 433 435 463 480 524 536 557 619 678 799 801 811 814 830 887 889 896 899 900 908 909 911 918 921 929 979 1074 1094 1099 1100 1111 1114 1124 1124 1133 1145 1146 1150 1245 1310 1314 1315 1315 1321 1325 1327 1331 1332 1338 1340 1342 1347 1355 1358 1362 1413 1415 1416 1425 1426 1427 1429 1433 1434 1435 1438 1440 1448 1454 1458 1460 2831 2890 2893 2906 2920 2926 2926 2932 2935 2935 2937 2940 2968 2980 2988 2988 2996 2996 2997 3004 3010 3011 3012 3015 3017 3019 3022 3037 3347", "structure_Å": "Ti1 0.00 0.00 2.32; C2 2.85 -2.48 3.64; H3 2.94 -3.19 2.81; H4 3.04 -3.03 4.58; H5 1.83 -2.09 3.67; C6 3.86 -1.36 3.47; H7 3.74 -0.63 4.29; C8 5.30 -1.86 3.45; H9 5.55 -2.35 4.40; H10 5.43 -2.60 2.64; H11 6.00 -1.03 3.27; O12 3.62 -0.66 2.21; H13 3.03 0.13 2.34; C14 0.53 3.27 3.37; H15 -0.10 2.66 4.03; H16 0.79 4.21 3.90; H17 -0.08 3.52 2.48; C18 1.80 2.54 2.96; H19 2.42 3.23 2.36; C20 2.63 2.08 4.16; H21 2.11 1.29 4.71; H22 2.81 2.93 4.84; H23 3.61 1.71 3.83; O24 1.51 1.41 2.09; C25 0.36 -0.81 6.48; H26 0.01 -1.84 6.28; H27 1.46 -0.81 6.43; H28 0.05 -0.53 7.49; C29 -0.22 0.15 5.44; H30 0.14 1.17 5.68; C31 -1.75 0.19 5.47; H32 -2.16 -0.83 5.35; H33 -2.10 0.59 6.44; H34 -2.13 0.81 4.66; O35 0.26 -0.20 4.16; C36 -0.63 -4.17 3.05; H37 -0.91 -4.72 3.96; H38 0.47 -4.16 2.98; H39 -1.05 -4.72 2.20; C40 -1.17 -2.74 3.11; H41 -0.82 -2.29 4.06; C42 -2.70 -2.68 3.11; H43 -3.03 -1.64 3.01; H44 -3.11 -3.28 2.28; H45 -3.11 -3.10 4.04; O46 -0.62 -1.93 2.07; N47 -1.48 0.90 2.06; Ti(s) 1.40 1.65 -0.01; Ti(s) -1.61 0.96 0.21; Ti(s) -0.81 -2.03 0.02; N(s) 0.31 -0.19 0.12"}}, "notes": ["Whatever has over nine atoms other than H is in a wider cell than the rest. Each energy is taken against its own cell's clean slab."], "run_times": ["a search for a fragment's poses with the learned potential PET-MAD (167 atoms): 2,419 s on 16 vCPUs (AMD EPYC).", "a search for a step's saddles with the learned potential PET-MAD (167 atoms): 1,616 s on 16 vCPUs (Intel Xeon).", "rev-vdW-DF2 search for a saddle and its ends in our DFT code, with the learned potential PET-MAD choosing the steps, 3 runs (167 atoms): 736 to 2,411 s each on 16 vCPUs (AMD EPYC).", "rev-vdW-DF2 relaxation of a slab in our DFT code (120 atoms): 53 s on 16 vCPUs (AMD EPYC).", "rev-vdW-DF2 single point on a slab in our DFT code, with a search for lower electronic states, 3 runs (120 to 167 atoms): 42 to 694 s each on 16 vCPUs (AMD EPYC).", "r²SCAN+rVV10 single point on a slab in our DFT code, with a search for lower electronic states, 2 runs (120 to 167 atoms): 260 to 413 s each on 16 vCPUs (AMD EPYC, Intel Xeon).", "optB88-vdW single point on a slab in our DFT code, with a search for lower electronic states, 2 runs (120 to 167 atoms): 58 to 70 s each on 16 vCPUs (AMD EPYC).", "RPBE single point on a slab in our DFT code, with a search for lower electronic states, 2 runs (120 to 167 atoms): 42 to 61 s each on 16 vCPUs (AMD EPYC, Intel Xeon).", "searches for saddles and their ends with a learned potential, and not DFT (167 atoms): 33 s on one shared H100.", "rev-vdW-DF2 force constants of an adsorbate by finite differences in our DFT code, 8 runs (167 atoms): 821 to 3,194 s each on 16 vCPUs (AMD EPYC, Intel Xeon)."]}